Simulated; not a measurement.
{"formula": "InSb", "space_group": "P6_3mc", "property": "relaxed structure and formation energy", "method": {"name": "r²SCAN+rVV10", "program": "dft", "known_error": "On compounds with a large volume per atom in our tests, it missed measured formation enthalpies by 0.06 eV per atom and volumes by 1.7% on average."}, "notes": ["A learned potential took the relaxation's first steps, and DFT finished it. No distortion of lower symmetry was looked for, except any that an order of spins or orbitals brings, so the crystal may be unstable against one.", "The values with spin–orbit coupling rest on a further run, with no atom moved. All the others leave it out.", "The hull is built from a list of measured and predicted phases of these elements, in the same method. Most of those were relaxed by a learned potential and then loosely by DFT, which in a few left the potential's cell as it was.", "The formation energy is relative to fcc In and rhombohedral Sb.", "A real form can lie above another if it is made at high pressure or temperature. DFT can also misrank two forms, as r²SCAN puts rutile above anatase, and hcp Co above bcc.", "With spin–orbit coupling a gap in r²SCAN+rVV10 is usually too narrow, so it needn't be nearer the real one than the gap without."], "caution": "Some of these results are doubtful; see the notes after them.", "values": {"formation_energy_eV_per_atom": -0.192, "energy_above_hull_meV_per_atom": 9, "cohesive_energy_eV_per_atom": 2.91, "band_gap_eV": 0.13, "gap_is_direct": true, "least_direct_gap_eV": 0.13, "density_g_per_cm3": 5.67, "volume_Å3_per_atom": 34.67, "magnetic_order": "none", "formation_energy_with_spin_orbit_eV_per_atom": -0.194, "band_gap_with_spin_orbit_eV": 0.0, "dimensions_of_bonding": 3, "is_polar": true, "nearest_neighbours_Å": {"In–Sb": 2.82}, "neighbours": {"In": "4 Sb (3 at 2.82 and 1 at 2.83 Å) [tetrahedron]", "Sb": "4 In (3 at 2.82 and 1 at 2.83 Å) [tetrahedron]"}, "lowest_mixture_of_other_formulas": [{"formula": "In5Sb3", "space_group": "I4/mcm", "share_of_atoms": 0.667, "formation_energy_eV_per_atom": -0.014, "structure_is_from": "the Materials Project"}, {"formula": "InSb3", "space_group": "R-3m", "share_of_atoms": 0.333, "formation_energy_eV_per_atom": -0.025, "structure_is_by_analogy": true}], "energy_above_that_mixture_meV_per_atom": -175}, "measured": ["Measured on InSb (zincblende, F-43m): band gap 0.18 eV (298 K).", "Measured on InSb (sphalerite, F-43m): band gap 0.17 eV (300 K, direct).", "Measured on InSb (zincblende, F-43m): band gap 0.17 eV (300 K).", "Measured on InSb (sphalerite, F-43m): band gap 0.18 eV (at Γ).", "Measured on InSb (F-43m): cohesive energy 523 kJ/mol, or 2.71 eV per atom.", "Measured on InSb (zincblende, F-43m): cohesive energy 2.8 eV per atom.", "Measured on InSb (F-43m): cohesive energy 2.71 eV per atom (enthalpy of atomization).", "Measured on InSb (F-43m): density 5.775 g/cm³ (298 K).", "Measured on InSb (cubic, F-43m): density 5.78 g/cm³.", "Measured on InSb (cubic, F-43m): density 5.775 g/cm³ (300 K).", "Measured on InSb (F-43m): formation enthalpy -30.5 kJ/mol, or -0.158 eV/atom (298.15 K).", "Measured on InSb (F-43m): formation enthalpy -30.5 kJ/mol.", "Measured on InSb (F-43m): formation enthalpy -31.13 kJ/mol (298 K).", "Measured on InSb (F-43m): volume 34.12 Å³/atom (diffraction).", "Measured on InSb (F-43m): volume 33.85 Å³/atom (diffraction)."], "structure": {"cell": {"a": 4.598, "c": 7.575}, "sites": [["In", "2b", "1/3", "2/3", 0], ["Sb", "2b", "1/3", "2/3", 0.3738]], "relaxed_in": "r²SCAN+rVV10", "before_relaxation": {"source": "a calculated one from the Materials Project", "space_group": "P6_3mc", "cell": {"a": 4.623, "c": 7.616}, "sites": [["In", "2b", "1/3", "2/3", 0], ["Sb", "2b", "1/3", "2/3", 0.3737]]}}, "notes_on_the_results": {"notes": ["With a gap as narrow as this crystal's, r²SCAN+rVV10 can put the wrong valley lowest, as it does in Ge.", "The crystal lies 9 meV per atom above another structure of this formula, a measured one (COD 1538815) in space group F-43m. That structure has a formation energy of −0.201 eV per atom and 34.5 Å³ per atom, and is listed with 2 atoms in its primitive cell. On its own mesh of k-points, that structure's gap is 0.1 eV in r²SCAN+rVV10 (a full calculation, which looks between those k-points, may find it up to 1 eV narrower, or closed).", "The relaxed crystal is itself among the listed phases, one from the Materials Project, and the Materials Project or the COD lists a sample in its space group.", "No moments survive from a start with parallel spins.", "The band gap is direct, at Γ.", "With spin–orbit coupling it has no gap, as the valence and conduction bands touch.", "In r²SCAN+rVV10, a gap as narrow as this crystal's is often half the real one, or less."]}, "run_times": {"relaxation_and_ground_state": ["r²SCAN+rVV10 single point, 5 runs (4 atoms): from 3 s (144 k-points, light settings) to 14 s (75 k-points, spin-polarised) on 4 vCPUs (Intel Xeon), summing to 38 s.", "r²SCAN+rVV10 relaxation (4 atoms, 320 k-points, 4 steps): 27 s on 4 vCPUs (Intel Xeon).", "r²SCAN+rVV10 single point with band energies, 2 runs (4 atoms, 196 k-points): 6 s (bands at 3 k-points) and 11 s (bands at 90 k-points) on 4 vCPUs (Intel Xeon).", "r²SCAN+rVV10+SOC single point with band energies (4 atoms, 144 k-points, bands at 9 k-points): 28 s on 4 vCPUs (Intel Xeon).", "r²SCAN+rVV10+SOC single point with band energies (4 atoms, 144 k-points, with a search for the band edges): 27 s on 16 vCPUs (Intel Xeon).", "Together these used 15 vCPU-minutes."]}}